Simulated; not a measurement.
{"formula": "CaCu2SiS4", "space_group": "I-42m", "property": "second-order optical susceptibility", "method": {"name": "r²SCAN perturbation theory to third order, for the electrons at low frequency with the ions held", "program": "The DFT code, with our own scripts for the figures over directions", "known_error": "In our tests on 17 crystals with gaps over 1.5 eV in r²SCAN, a main entry was typically 15% from the one measured with infrared light and at worst 3 times it, in NaNO₂, and small entries were far rougher."}, "notes": ["The response has local fields but no excitons, and keeps r²SCAN's own gap, which is about 2.1 eV on its k-mesh, though a mesh can miss the band edges.", "d is half of χ⁽²⁾, in Voigt's notation with x, y and z along a, b and c. Symmetry, and Kleinman's at low frequency, gives the entries that aren't listed, and all change sign in the inverted crystal.", "A powder's d is Kurtz and Perry's root mean square over orientations, which ignores phase matching. The largest d is a size, without its sign.", "Miller's ratio is the powder's d over the cube of the mean linear susceptibility.", "Copper's filled 3d levels lie too high in r²SCAN, which often makes the gap far too narrow, so the electrons' response may be several times too large.", "The remaining notes are on the crystal's structure and ground state.", "r²SCAN puts Cu's and Ag's filled d levels too high, so such a compound's gap is typically 0.6 to 1.1 eV too narrow, and can close."], "values": {"powder_d_pm_per_V": 4.43, "largest_d_with_pump_and_harmonic_polarised_alike_pm_per_V": 6.05, "light_polarised_for_that_d": "at θ = 55° from z and φ = 45° from x", "d_pm_per_V": {"d14": -5.24}, "refractive_indices_for_light_polarised": {"across c": 2.51, "along c": 2.415}, "miller_ratio_pm_per_V": 0.033}, "structure": {"cell": {"a": 5.876, "c": 9.074}, "sites": [["Ca", "2a", 0, 0, 0], ["Cu", "4d", 0, 0.5, 0.25], ["Si", "2b", 0, 0, 0.5], ["S", "8i", 0.2064, 0.2064, 0.3614]], "relaxed_in": "r²SCAN", "starting_structure": "a calculated one from the Alexandria database"}, "ground_state": {"method": "r²SCAN", "program": "dft", "energy_above_hull_meV_per_atom": 42, "magnetic_order": "none"}, "run_times": {"this_property": ["r²SCAN DFPT Raman tensors and χ⁽²⁾ with their ground state (8 atoms, 4×4×4 k-mesh, further k-points of its own for the field's response): 1.8 min on 16 vCPUs (Intel Xeon)."]}}